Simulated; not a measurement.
{"formula": "Li4InTaO6", "space_group": "C2", "property": "relaxed structure and formation energy", "method": {"name": "r²SCAN", "program": "dft", "known_error": "On oxides and halides in our tests, it missed measured formation enthalpies by 0.07 eV per atom and volumes by 1% on average. Its competing phases and elements may have used any of our builds. Put on one zero, their energies agreed within 0.13 meV per atom in nine of ten, but about one magnetic run in fifty ended in another state."}, "notes": ["A learned potential took the relaxation's first steps, and DFT finished it. No distortion of lower symmetry was looked for, except any that an order of spins or orbitals brings, so the crystal may be unstable against one.", "The values with spin–orbit coupling rest on a further run, with no atom moved. All the others leave it out.", "The hull is built from a list of measured and predicted phases of these elements, in the same method. Most of those were relaxed by a learned potential and then loosely by DFT, which in a few left the potential's cell as it was.", "In our tests the cohesive energies of 22 transition metals missed by 0.4 eV per atom on average, and a compound carries its elements' errors in proportion.", "A label such as Li1 counts that element's sites, in the structure's order.", "The formation energy is relative to bcc Li, tetragonal In, bcc Ta and O₂ molecules.", "Our list of phases has no other structure of this formula, so none was compared.", "In a wide-gap oxide of Ti, V, Nb, Ta, Mo or W, the gap in r²SCAN is typically 0 to 15% below the measured edge of absorption, by our tests."], "structure": {"cell": {"a": 5.314, "b": 9.182, "c": 5.205, "beta": 110.08}, "sites": [["Li", "2a", 0, 0, 0], ["Li", "2a", 0, 0.3103, 0], ["Li", "2a", 0, 0.6444, 0], ["Li", "2b", 0, 0.1534, 0.5], ["In", "2b", 0, 0.8212, 0.5], ["Ta", "2b", 0, 0.4864, 0.5], ["O", "4c", 0.2318, 0.4878, 0.2692], ["O", "4c", 0.2292, 0.6441, 0.7399], ["O", "4c", 0.235, 0.3357, 0.737]], "relaxed_in": "r²SCAN", "before_relaxation": {"source": "a calculated one from the Open Quantum Materials Database", "space_group": "C2", "cell": {"a": 5.305, "b": 9.165, "c": 5.217, "beta": 110.06}, "sites": [["Li", "2a", 0, 0, 0], ["Li", "2a", 0, 0.3115, 0], ["Li", "2a", 0, 0.6513, 0], ["Li", "2b", 0, 0.1544, 0.5], ["In", "2b", 0, 0.8221, 0.5], ["Ta", "2b", 0, 0.4873, 0.5], ["O", "4c", 0.2319, 0.4898, 0.2669], ["O", "4c", 0.2334, 0.6447, 0.7411], ["O", "4c", 0.2348, 0.3348, 0.7407]]}}, "values": {"formation_energy_eV_per_atom": -2.41, "energy_above_hull_meV_per_atom": 47, "cohesive_energy_eV_per_atom": 5.22, "band_gap_eV": 4.52, "gap_is_direct": false, "least_direct_gap_eV": 4.7, "density_g_per_cm3": 5.84, "volume_Å3_per_atom": 9.94, "magnetic_order": "none", "formation_energy_with_spin_orbit_eV_per_atom": -2.409, "band_gap_with_spin_orbit_eV": 4.5, "least_direct_gap_with_spin_orbit_eV": 4.68, "dimensions_of_bonding": 3, "is_polar": true, "nearest_neighbours_Å": {"Ta–O": 1.98, "Li–O": 2.08, "In–O": 2.15}, "neighbours": {"Li1, Li2 and Li4": "6 O at 2.08 to 2.32 Å [LiO₆ octahedron, uneven bonds, angles 81 to 101°]", "Li3": "6 O (2 at 2.09, 2 at 2.11 and 2 at 2.37 Å) [LiO₆ octahedron, uneven bonds, angles 84 to 95°]", "In": "6 O (4 at 2.15 and 2 at 2.17 Å) [InO₆ octahedron, angles 81 to 95°]", "Ta": "6 O (2 at 1.98, 2 at 1.99 and 2 at 2.02 Å) [TaO₆ octahedron]", "O1, O2 and O3": "1 Ta at 1.98 to 2.02 Å, 4 Li at 2.08 to 2.37 Å and 1 In at 2.15 to 2.17 Å"}, "shortest_distances_of_other_pairs_Å": {"Li–Li": 2.85, "Li–Ta": 2.98, "Li–In": 3.02, "In–Ta": 3.06}, "lowest_mixture_of_other_formulas": [{"formula": "Li3TaO4", "space_group": "C2/c", "share_of_atoms": 0.667, "formation_energy_eV_per_atom": -2.71, "structure_is_from": "the Materials Project"}, {"formula": "LiInO2", "space_group": "I4_1/amd", "share_of_atoms": 0.333, "formation_energy_eV_per_atom": -1.95, "structure_is_from": "the Materials Project"}], "energy_above_that_mixture_meV_per_atom": 47}, "notes_on_the_results": {"notes": ["Through their 6 O, Li1 to Li3 each share edges with 8 Li, 2 In and 2 Ta, and corners with 2 Li (Li–O–Li 171 to 175°), 2 In and 2 Ta. Through its 6 O, Li4 shares edges with 6 Li, 3 In and 3 Ta, and corners with 6 Li (Li–O–Li 171 to 175°). Through its 6 O, In shares edges with 9 Li and 3 Ta, and corners with 6 Li. Through its 6 O, Ta shares edges with 9 Li and 3 In, and corners with 6 Li.", "No moments survive from a start with parallel spins.", "The band gap is indirect, from a point near k = (0.43, 0, −0.61) to the zone-boundary point k = (0, 0, 0.5). The least direct gap lies at the zone-boundary point k = (0, 0, 0.5). Here k is in the reciprocal axes of the conventional cell."]}, "run_times": {"relaxation_and_ground_state": ["The learned potential PET-MAD, first guess at the structure, which DFT may not use (12 atoms): 14 s on 4 vCPUs (AMD EPYC).", "r²SCAN single point, 3 runs (12 atoms): from 11 s (60 k-points) to 29 s (288 k-points) on 4 vCPUs (Intel Xeon), summing to 64 s.", "r²SCAN relaxation (12 atoms, 100 k-points, 5 steps): 4 s on 16 vCPUs (AMD EPYC).", "r²SCAN single point with band energies (12 atoms, 100 k-points, bands at 150 k-points): 18 s on 16 vCPUs (Intel Xeon).", "r²SCAN single point with band energies, 2 runs (12 atoms, 100 k-points): 13 s (bands at 10 k-points) and 14 s (bands at 20 k-points) on 4 vCPUs (Intel Xeon).", "r²SCAN+SOC single point with band energies (12 atoms, 60 k-points, bands at 11 k-points): 15 s on 16 vCPUs (Intel Xeon).", "Together these used 17 vCPU-minutes."]}}